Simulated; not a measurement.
{"property": "XPS core-level shifts at a defect", "host": "bixbyite Y₂O₃", "formula": "Y2O3", "space_group": "Ia-3", "defect": "Si on a site of Y next to a vacancy of O", "symbol": "Si_Y–v_O(+1)", "charge": 1, "series": ["Core-level shifts of Si in bixbyite Y₂O₃", "Core-level shifts of the host's atoms around a guest on a site of Y next to a vacancy of O in bixbyite Y₂O₃"], "method": "Every value is calculated by DFT, and not measured, in the plane-wave PAW program VASP 6.6.1. The cell has 160 sites, on a lattice from r²SCAN in our DFT code, with one mean-value k-point, a cutoff of 410 eV and the PAW files O, Si_GW and Y_sv. The start is the lowest state of this charge in an earlier search of many sites, shapes and spins, in r²SCAN and HSE06. Its relaxation is in the meta-GGA r²SCAN, as a closed shell. That state's bonds, charges and core levels are used to choose at most three atoms, within 5.5 Å of the defect. On that structure, r²SCAN, the screened hybrid HSE06 and the GGA PBEsol give each one's binding energy as the difference of two total energies (ΔSCF), without and with a whole core hole. Its electron leaves the cell, the valence electrons relax, and the atoms and the other core electrons are held. The hole has no spin, and there is no spin–orbit coupling. Such an energy holds a constant of the PAW file, so only its shift is given, from a reference in the same supercell. Our own code aligns each cell with the perfect one by its far atoms' core levels, and takes out the potential of a charged defect's images, as Kumagai and Oba's point charges (Phys. Rev. B 89, 195205) in the crystal's calculated static permittivity. Bader charges are from critic2, with the smooth valence density summed in the whole density's basins, so they can differ from all-electron ones. The warm-ups start from neutral atoms' density, which in a charged cell draws a harmless warning from VASP's mixer (BRMIX).", "definitions": "A positive shift is to a higher binding energy. It's that between two peaks of one sample, with one Fermi level, in the limit of few defects. A defect that moves the Fermi level also moves all the peaks together, which isn't counted. A charged defect's own potential is counted, with no screening by free carriers or by a nearby defect of the other sign. The initial-state part is from the Kohn–Sham core level in the ground state, and the screening part is the rest, which is negative where the electrons screen the hole better than at the reference. The final state is the one that an SCF with a closed shell reached, and there are no satellites, widths or intensities. Few atoms lie beside a dilute defect, so a shift doesn't show that its peak could be seen. A small v is a vacancy.", "lab_check": "This method missed its lab check, whose mark was a mean miss of 25%. On 36 shifts of a host's atom with one or two known bonds changed, r²SCAN's mean miss was 0.63 eV, or 56% of the measured shifts' mean size (59% in HSE06 and 52% in PBEsol). Of the 34 that were measured at 0.3 eV or more, it gave 33 the right sign and 1 almost no shift, but it gave the smaller shift of Si–H in silicon the wrong sign. All are lines of O, C, Si, Ge or As, so no metal's line was checked, and none was measured at a lone defect in a bulk crystal. They are of the same bond at a surface, at an interface or in a film, where its strain, screening and charge differ. Our shift was too large in 13 of the 14 where our defect was charged (mostly O–H), and too small in 15 of the 22 where it was neutral. On 6 shifts between two forms of a guest, mostly in heavily doped or implanted samples, r²SCAN's mean miss was 2.55 eV (89%), with every sign right. Most of that miss is from two shifts in SiO₂ between forms of opposite charge, which it made about 2.5 times too large.", "known_error": "In our tests in r²SCAN, a cell about twice as large moved 35 shifts at 16 charged defects by a mean 0.02 eV (1.5% of their mean size) and at most 0.08, and 12 shifts at 6 neutral ones by a mean 0.04 eV (6%) and at most 0.15, at a deep defect in silicon. A cutoff of 600 eV with harder PAW files for the light elements moved 20 shifts by a mean 0.01 eV (0.7%). Like atoms' core levels in the perfect cells differ by up to 0.04 eV, and mostly by under 0.01, so a shift of under 0.1 eV means little. Searching 61 defects again, with three times the random moves, found a lower state at 7 of their 183 stable charges (4%).", "notes": ["In our tests on a few gas molecules, the frozen core of this PAW file for Si made Si 2p shifts about 10% larger than all-electron ΔSCF's in PySCF with bonds to F or Cl, and about 20% with bonds to O."], "lines": [{"line": "Si 2p", "atom": "Si1", "which": "the defect's own Si", "neighbours_in_r²SCAN": "3 O at 1.73 to 1.74 Å", "Bader_charge_in_r²SCAN_e": 1.79, "against": "the line of Si_Y(+1) in the same crystal", "shift_eV": {"r²SCAN": -1.52, "HSE06": -1.5, "PBEsol": -1.29}, "agreement_between_methods": "The three methods agree on the sign. They span 0.23 eV, or 16% of their mean size.", "parts_in_r²SCAN_eV": {"initial_state": -0.57, "screening": -0.95}, "alignment_and_images_included_in_r²SCAN_eV": -0.03, "reference_sites_in_r²SCAN": [{"neighbours": "4 O at 1.69 Å", "Bader_charge_e": 3.16}]}, {"line": "O 1s", "atom": "O2", "which": "the O whose bonds the defect changes most, or one of several such, which is on or near a site of its own, 1.7 Å from the nearest part of the defect", "neighbours_in_r²SCAN": "1 Si at 1.73 Å and 3 Y at 2.37 to 2.51 Å", "Bader_charge_in_r²SCAN_e": -1.59, "against": "the line of O in the perfect crystal", "shift_eV": {"r²SCAN": 0.95, "HSE06": 0.94, "PBEsol": 0.89}, "agreement_between_methods": "The three methods agree on the sign. They span 0.06 eV, or 6% of their mean size.", "parts_in_r²SCAN_eV": {"initial_state": 0.89, "screening": 0.06}, "alignment_and_images_included_in_r²SCAN_eV": 0.19, "reference_sites_in_r²SCAN": [{"neighbours": "4 Y at 2.25 to 2.33 Å", "Bader_charge_e": -1.47}]}, {"line": "Y 3d", "atom": "Y5", "which": "the Y whose bonds the defect changes most, or one of several such, which is on or near a site of its own, 2.4 Å from the nearest part of the defect", "neighbours_in_r²SCAN": "5 O at 2.20 to 2.29 Å", "Bader_charge_in_r²SCAN_e": 2.12, "against": "the line of Y on the same kind of site in the perfect crystal", "shift_eV": {"r²SCAN": 0.37, "HSE06": 0.4, "PBEsol": 0.34}, "shift_from_the_mean_line_of_all_its_sites_eV": {"r²SCAN": 0.34, "HSE06": 0.38, "PBEsol": 0.31}, "agreement_between_methods": "The three methods agree on the sign. They span 0.06 eV, or 16% of their mean size.", "parts_in_r²SCAN_eV": {"initial_state": 0.58, "screening": -0.21}, "alignment_and_images_included_in_r²SCAN_eV": 0.19, "reference_sites_in_r²SCAN": [{"share": 0.25, "neighbours": "6 O at 2.28 Å", "Bader_charge_e": 2.21, "shift_from_the_mean_eV": 0.08}, {"is_this_atom's": true, "share": 0.75, "neighbours": "6 O at 2.25 to 2.33 Å", "Bader_charge_e": 2.2, "shift_from_the_mean_eV": -0.03}]}], "structure_in_r²SCAN": {"shape": "One Si lies 0.36 Å from a 6-fold site of Y, with 3 O at 1.73 to 1.74 Å. A 4-fold site of O is empty, 2.46 Å from the Si. The site of Y that holds Si is of kind 2 of 2, which has 6 O at 2.25 to 2.33 Å in the perfect crystal.", "largest_force_eV_per_Å": 0.02, "triplet_above_the_closed_shell_at_this_structure_and_k_point_eV": 1.78, "nearest_and_most_shifted_atoms": {"columns": "atom, x, y and z (Å from the defect's middle), Bader charge (e), and initial-state shift (eV; O 1s, Si 2p and Y 3d) from its own site in the perfect crystal, or for one of the defect's own atoms from its reference", "rows": ["Si1 0.584 -0.704 -0.826 +1.79 -0.57", "O2 1.666 -1.651 0.133 -1.59 +0.89", "O3 1.675 0.182 -1.835 -1.59 +0.88", "O4 -0.217 -1.772 -1.947 -1.59 +0.78", "Y5 0.651 2.392 1.913 +2.12 +0.58", "Y6 -2.136 -0.802 1.880 +2.14 +0.37", "Y7 -2.106 1.987 -0.553 +2.15 +0.29", "O8 -0.678 3.450 0.380 -1.48 +0.41", "O9 -3.371 0.370 0.376 -1.48 +0.34", "O10 -1.244 1.094 -2.306 -1.43 -0.24", "O11 -1.261 -2.435 0.760 -1.42 -0.25", "O12 1.682 0.721 2.896 -1.48 +0.44", "O13 -1.015 3.129 3.247 -1.47 +0.27", "O14 -3.096 0.800 3.251 -1.47 +0.19", "Y15 0.523 1.643 -3.451 +2.20 +0.13", "O16 -0.713 -1.700 3.404 -1.46 +0.20", "Y17 3.189 -0.635 1.856 +2.21 +0.46", "Y18 3.202 1.975 -1.114 +2.21 +0.45", "Y19 0.622 -3.635 -3.392 +2.20 +0.55"]}, "references": {"Si_Y(+1)": "One Si lies 0.36 Å from a 6-fold site of Y, with 4 O at 1.69 Å. The site of Y that holds Si is of kind 2 of 2, which has 6 O at 2.25 to 2.33 Å in the perfect crystal."}, "primitive_cell_Å": ["5.3045 5.3045 5.3045", "5.3045 -5.3045 -5.3045", "-5.3045 5.3045 -5.3045"], "supercell_matrix": [[-1, 1, 0], [0, -1, 1], [1, 2, 1]], "nearest_image_Å": 15}, "run_times": ["r²SCAN relaxation in VASP, with core levels and a triplet's single point, 2 runs (159 to 160 atoms): 1,348 to 1,591 s each on 16 vCPUs (AMD EPYC, Intel Xeon).", "r²SCAN relaxation of the perfect cell in VASP, with core levels and Bader charges (160 atoms): 566 s on 16 vCPUs (AMD EPYC).", "r²SCAN single point in VASP, and its Bader charges in critic2, 3 runs (159 to 160 atoms): 431 to 779 s each on 16 vCPUs (AMD EPYC).", "r²SCAN single points without a core hole and with each, in VASP, from a semilocal warm-up, 4 runs (159 to 160 atoms): 598 to 3,636 s each on 16 vCPUs (AMD EPYC, Intel Xeon).", "HSE06 single point without a core hole, in VASP, from a semilocal warm-up, 3 runs (159 to 160 atoms): 3,773 to 4,170 s each on 16 vCPUs (AMD EPYC).", "HSE06 single point with a core hole, in VASP, from a semilocal warm-up, 7 runs (159 to 160 atoms): 2,704 to 4,629 s each on 16 vCPUs (AMD EPYC, Intel Xeon).", "PBEsol single points without a core hole and with each, in VASP, from a semilocal warm-up, 4 runs (159 to 160 atoms): 494 to 1,552 s each on 16 vCPUs (AMD EPYC, Intel Xeon).", "PBEsol single point without a core hole, in VASP, from a semilocal warm-up (160 atoms): 256 s on 16 vCPUs (AMD EPYC)."]}